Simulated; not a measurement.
{"material": "amorphous Ti₅₄Ni₄₆", "nominal_atomic_percent": {"Ni": 46.0, "Ti": 54.0}, "how_its_cells_were_made": "The learned potential PET-MAD-S 1.6 cooled 6 melts of about 100 atoms (starting temperature 1500 to 1700 K) at 12 to 13 K/ps, with its pressure corrected to DFT's, to 45% of their starting temperature, and then to 300 K in a few ps. VASP, in r²SCAN at one k-point, without spin, then relaxed each glass's atoms and volume at 0 K. So fast a quench leaves more disorder than a real glass has, and the composition may really crystallise or unmix.", "cell": "Number 3 of 6. One cell's values scatter about the glass's.", "atoms_in_the_cell": {"Ni": 46, "Ti": 54}, "structure": {"method": "A learned potential's quench, relaxed in r²SCAN by VASP.", "cubic_cell_side_angstrom": 11.139, "positions_angstrom": {"Ni": [[9.39, 8.09, 6.42], [8.07, 4.95, 3.43], [8.44, 5.88, 5.76], [6.54, 1.87, 1.66], [1.11, 10.05, 6.99], [3.2, 10.5, 8.19], [5.15, 7.31, 0.18], [3.67, 0.53, 4.49], [10.98, 9.28, 3.33], [4.62, 7.37, 2.72], [10.77, 1.65, 7.3], [2.54, 8.15, 0.77], [7.01, 5.42, 7.69], [9.89, 4.13, 4.77], [6.75, 8.21, 2.18], [10.15, 4.99, 2.28], [1.5, 2.62, 8.53], [2.61, 3.67, 2.09], [5.5, 0.0, 11.11], [4.85, 8.85, 7.23], [6.32, 7.67, 8.91], [3.08, 9.67, 5.73], [8.25, 9.03, 8.55], [8.93, 1.53, 1.0], [1.88, 5.42, 8.42], [9.99, 6.61, 4.15], [4.69, 0.3, 2.39], [8.81, 1.62, 5.68], [6.27, 5.68, 1.76], [5.02, 5.1, 5.99], [5.77, 3.71, 0.06], [2.38, 5.76, 6.07], [0.78, 3.75, 6.42], [8.23, 3.95, 9.55], [4.84, 2.49, 5.89], [9.66, 8.19, 10.72], [9.13, 9.23, 1.69], [9.71, 5.67, 10.96], [2.31, 6.81, 2.85], [9.04, 0.17, 8.13], [3.03, 6.62, 10.14], [1.27, 10.88, 4.62], [8.32, 10.94, 4.12], [0.02, 0.86, 0.47], [10.36, 3.44, 0.19], [1.73, 9.16, 9.67]], "Ti": [[5.75, 3.57, 8.38], [2.03, 0.83, 2.51], [0.13, 7.25, 2.01], [7.18, 8.72, 10.89], [8.52, 8.55, 4.12], [3.91, 5.49, 1.16], [4.5, 6.17, 8.1], [9.18, 10.66, 10.53], [8.53, 6.77, 1.59], [8.1, 3.93, 1.03], [4.75, 9.36, 1.41], [4.17, 8.77, 9.66], [8.5, 2.45, 3.4], [10.92, 6.09, 6.76], [3.87, 7.51, 5.26], [6.58, 5.7, 10.29], [6.25, 1.06, 4.35], [3.73, 5.22, 3.96], [7.27, 10.76, 1.92], [2.59, 9.33, 3.13], [6.39, 6.44, 4.13], [0.89, 5.12, 4.09], [4.89, 0.16, 6.6], [10.59, 8.95, 8.3], [11.02, 4.42, 9.08], [3.93, 1.49, 9.17], [0.63, 7.05, 10.02], [7.25, 1.64, 7.46], [6.81, 7.58, 6.54], [1.68, 2.35, 10.92], [1.11, 5.04, 0.7], [10.23, 10.54, 5.82], [5.65, 9.44, 4.35], [0.89, 0.26, 9.13], [0.49, 9.67, 0.67], [7.03, 1.73, 10.4], [6.29, 10.54, 8.89], [6.97, 3.79, 5.52], [3.53, 4.18, 9.91], [3.21, 3.71, 7.17], [9.22, 3.78, 7.17], [9.78, 2.0, 9.57], [2.91, 10.95, 0.05], [2.22, 7.87, 7.58], [2.76, 2.79, 4.36], [10.28, 0.29, 2.74], [0.84, 8.05, 5.06], [7.49, 10.25, 6.36], [5.72, 3.58, 3.04], [0.09, 2.88, 2.36], [2.17, 1.1, 6.58], [8.91, 6.53, 8.76], [4.15, 2.19, 0.93], [0.04, 2.03, 4.87]]}}, "density": {"method": "The volume that VASP's r²SCAN gave after the learned potential's quench.", "known_error": "Against 31 measured amorphous metals it was 3% high on average, and its root-mean-square error in a change was 9%.", "g_per_cm3": 6.35}, "resistivity": {"method": "Calculated by the Kubo–Greenwood formula, in r²SCAN without spin, by our plane-wave PAW DFT code, at 500 eV on a shifted 3×3×3 mesh. The formula's delta function is broadened to a half-width of 0.1 eV at 1/e of its height. The conductivity is averaged over the axes. The structure is VASP's relaxed one, with no thermal motion, so the temperature enters only by the Fermi function. Spin–orbit coupling, localisation beyond the cell, and a real sample's impurities, voids and surfaces are left out.", "known_error": "It narrowly missed our bar on 93 measured amorphous metals with under 40% of Mn, Fe and Co. It was about 10% low on average, and the root-mean-square error of the logarithm was 26% (32% among films), against 53% for one constant. By a split made afterwards, the 71 that are based on transition metals give 21% against 28%, with 83% of clearly different pairs in the right order, where our bar is 85%. All ten that measure over 300 µΩ cm came out at 0.4 to 0.7 of that. Only one of the 93 held nitrogen, and none was a boride or phosphide of an early transition metal.", "cautions": ["Some of these results are doubtful; see the notes after them."], "at_300_k_microohm_cm": 197.0, "at_other_broadenings_microohm_cm": {"0.05 eV": 199.0, "0.2 eV": 194.0, "0.4 eV": 176.0}, "notes_on_the_results": {"cautions": ["In this cell, Bragg reflections are stronger than in most of our glasses, and such partial order can lower the resistivity.", "Among the checked alloys that were calculated at 100 to 200 µΩ cm, one constant did as well as this method (22%), so a small difference from another such alloy may not be real."]}}, "density_of_states": {"method": "Our sums over the same levels, in r²SCAN without spin, by our plane-wave PAW DFT code, each broadened by exp(−x²/s²) with s = 0.15 eV, and counting both spins.", "known_error": "It wasn't checked against measurements. A measured Sommerfeld coefficient is larger than the bare one, by the electrons' coupling to vibrations and spins.", "at_the_fermi_level_per_ev_and_atom": 0.96}, "run_times": ["r²SCAN ground state and Kubo–Greenwood sums in our DFT code (100 atoms): 280 s on 16 vCPUs (AMD EPYC)."]}